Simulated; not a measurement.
{"material": "amorphous Nb₀.₇Hf₀.₃O₂.₀₁N₀.₂₂ on GaN", "family": "amorphous insulators on GaN and silicon carbide", "design": {"channel": "GaN", "host": "Nb", "guest": "Hf", "share": 0.3, "nitrogen": 0.1}, "what": "one cell of amorphous Nb₀.₇Hf₀.₃O₂.₀₁N₀.₂₂", "formula": "Hf9Nb21N7O60", "method": "Quenched from the melt with the learned potential PET-MAD, which also gave the vibrations, and relaxed with its cell in r²SCAN (our DFT code). The gap with vibrations is from one snapshot, so its difference from the gap at rest is noisy. A gap is at Γ. It passes over one filled level for every 20 anions, and up to as many empty ones that are spread over fewer than ten atoms. The optical permittivity is from r²SCAN in VASP.", "check_against_measurements": {"summary": "Barriers for holes were compared with 18 photoemission values from three groups, mostly of simple oxides on GaN. A change of insulator within one group's values was 0.63 eV off, against 1.03 eV for predicting no change, but among the metal oxides alone it was hardly better than predicting no change. Barriers for electrons failed the same check (1.6 eV off, no better than no change), and oxynitrides, the interface's own dipole and the other properties are unchecked.", "properties": {"barrier for holes": {"bar": "missed, with an error in a change of 0.63 eV, where 0.5 was allowed and predicting no change gives 1.03", "least_change_taken_as_resolved": "0.65 eV"}}, "failed": {"barrier for electrons": "an error in a change of 1.63 eV, against a bar of 0.50 and 1.60 for predicting no change"}}, "known_limit": "Against 12 measured cases on GaN and SiC, ten of this method's conduction edges were within about 0.8 eV, as often high as low. MgO's was about 3 eV too low, and that of an oxide of Al and Ti 1.5 eV too high. So a change in the barrier for electrons between insulators was no better than predicting none.", "caveats": ["By our own rule, a cell is partly crystallised if its cations' strongest Bragg peak is over half a perfect crystal's. Glassy ones have 0.15 to 0.4 of it, and some lie between.", "The hybrid's gaps of these glasses can miss those of real films by about 2 eV either way. Silica's is 9.9 eV against a measured 8.9 (Afanas'ev and Stesmans, 2000), and MgO's barriers on GaN are 2.3 eV for holes and 0.1 for electrons, against a measured 1.2 and 2.8 (Supardan and colleagues, 2019)."], "quench_ps": 13.8, "partly_crystallised": false, "gap_ev": {"r2scan": 3.051, "hse06": 3.941, "dielectric_dependent_pbe0": 4.614, "dielectric_dependent_pbe0_with_vibrations": 4.462}, "cations": {"Hf": {"anions_around": 6.111, "median_bond_angstrom": 2.104}, "Nb": {"anions_around": 5.524, "median_bond_angstrom": 1.968}}, "largest_force_left_ev_angstrom": 0.052, "structure_from_learned_potential": {"lattice_angstrom": [[11.776, 0.0, 0.0], [0.0, 11.776, 0.0], [0.0, 0.0, 11.776]], "sites_fractional": [["O", 0.5907, 0.1378, 0.9822], ["Hf", 0.9761, 0.8359, 0.1616], ["O", 0.2729, 0.1223, 0.6333], ["O", 0.0809, 0.1894, 0.7116], ["Nb", 0.3482, 0.1614, 0.3774], ["O", 0.4001, 0.2864, 0.4785], ["O", 0.8077, 0.3851, 0.1547], ["Nb", 0.3672, 0.7995, 0.9485], ["O", 0.3707, 0.6176, 0.8815], ["O", 0.1973, 0.2356, 0.4548], ["O", 0.1873, 0.0543, 0.0705], ["O", 0.0702, 0.926, 0.2632], ["N", 0.1299, 0.6879, 0.5117], ["O", 0.4854, 0.472, 0.0802], ["Hf", 0.5196, 0.5095, 0.8687], ["Nb", 0.9218, 0.2883, 0.0641], ["O", 0.9858, 0.4711, 0.0977], ["O", 0.389, 0.3951, 0.8829], ["Nb", 0.9371, 0.4021, 0.5168], ["O", 0.9197, 0.3344, 0.6555], ["N", 0.3948, 0.0541, 0.2291], ["O", 0.5598, 0.4013, 0.2874], ["Nb", 0.3778, 0.7443, 0.231], ["Nb", 0.5034, 0.2521, 0.912], ["Nb", 0.0724, 0.6035, 0.6375], ["O", 0.1523, 0.5672, 0.9542], ["O", 0.2771, 0.5963, 0.2328], ["O", 0.0781, 0.4561, 0.757], ["O", 0.2556, 0.4082, 0.125], ["O", 0.4836, 0.6109, 0.2559], ["O", 0.2223, 0.0663, 0.8398], ["O", 0.1767, 0.308, 0.8766], ["Nb", 0.7143, 0.3702, 0.2925], ["Hf", 0.3931, 0.45, 0.2422], ["O", 0.8971, 0.6879, 0.2188], ["O", 0.9301, 0.558, 0.5812], ["Nb", 0.0868, 0.0223, 0.9392], ["O", 0.2275, 0.8991, 0.6218], ["O", 0.0644, 0.2663, 0.1214], ["Nb", 0.7836, 0.0604, 0.2317], ["O", 0.9119, 0.0906, 0.3162], ["O", 0.3479, 0.2803, 0.261], ["N", 0.2788, 0.807, 0.3421], ["O", 0.4584, 0.7208, 0.0674], ["O", 0.4305, 0.9441, 0.9828], ["Nb", 0.5689, 0.6002, 0.109], ["O", 0.6109, 0.0444, 0.1802], ["O", 0.2168, 0.8035, 0.9112], ["N", 0.012, 0.889, 0.9984], ["O", 0.1838, 0.139, 0.2682], ["Nb", 0.1737, 0.5771, 0.4042], ["Nb", 0.4735, 0.0674, 0.079], ["Nb", 0.3203, 0.8649, 0.4895], ["O", 0.2481, 0.5869, 0.7021], ["N", 0.4444, 0.184, 0.7834], ["O", 0.2639, 0.0158, 0.4137], ["O", 0.6212, 0.6121, 0.958], ["Hf", 0.1411, 0.5418, 0.1288], ["Nb", 0.2666, 0.3597, 0.5246], ["O", 0.7998, 0.4216, 0.4224], ["Hf", 0.2395, 0.4746, 0.8409], ["O", 0.91, 0.3428, 0.9124], ["Nb", 0.0236, 0.3075, 0.7973], ["Hf", 0.0586, 0.7279, 0.9312], ["O", 0.0698, 0.546, 0.2931], ["Nb", 0.2883, 0.1989, 0.769], ["Hf", 0.2313, 0.9645, 0.2313], ["O", 0.3764, 0.7235, 0.56], ["Hf", 0.237, 0.2296, 0.1265], ["Nb", 0.3887, 0.6739, 0.7091], ["Nb", 0.8646, 0.5783, 0.1168], ["O", 0.5064, 0.8368, 0.264], ["O", 0.8293, 0.9252, 0.1696], ["O", 0.3178, 0.4796, 0.4119], ["O", 0.0405, 0.6974, 0.763], ["Nb", 0.1332, 0.0229, 0.6649], ["O", 0.5091, 0.573, 0.71], ["N", 0.1163, 0.4595, 0.5121], ["Nb", 0.5458, 0.984, 0.3303], ["O", 0.8932, 0.6577, 0.9871], ["N", 0.3864, 0.1993, 0.0308], ["O", 0.0885, 0.7052, 0.1074], ["O", 0.4655, 0.9135, 0.4705], ["Hf", 0.0565, 0.1316, 0.392], ["O", 0.2805, 0.3567, 0.6837], ["O", 0.2953, 0.8373, 0.1228], ["O", 0.6101, 0.3699, 0.8774], ["O", 0.7088, 0.5724, 0.1794], ["O", 0.9844, 0.2793, 0.4268], ["O", 0.0018, 0.1533, 0.9352], ["O", 0.0479, 0.0404, 0.5326], ["O", 0.7183, 0.221, 0.3013], ["O", 0.4973, 0.1156, 0.4122], ["O", 0.4241, 0.8072, 0.7936], ["O", 0.6988, 0.9877, 0.3627], ["O", 0.834, 0.1639, 0.1058], ["O", 0.045, 0.9639, 0.7796]]}, "structure_after_r2scan": {"lattice_angstrom": [[11.655, -0.171, 0.377], [-0.171, 11.746, -0.089], [0.377, -0.089, 11.868]], "sites_fractional": [["O", 0.603, 0.1357, 0.9815], ["Hf", 0.9583, 0.8245, 0.1725], ["O", 0.2617, 0.1395, 0.6397], ["O", 0.0453, 0.1945, 0.7251], ["Nb", 0.3354, 0.1632, 0.3871], ["O", 0.3931, 0.3012, 0.4683], ["O", 0.817, 0.3944, 0.1787], ["Nb", 0.3759, 0.8189, 0.9497], ["O", 0.3847, 0.5798, 0.8499], ["O", 0.1893, 0.2432, 0.4665], ["O", 0.1895, 0.0474, 0.0845], ["O", 0.0658, 0.8953, 0.2706], ["N", 0.1597, 0.7122, 0.5154], ["O", 0.4879, 0.4481, 0.0688], ["Hf", 0.5252, 0.4812, 0.8121], ["Nb", 0.9343, 0.2774, 0.0779], ["O", 0.0003, 0.4521, 0.095], ["O", 0.3856, 0.3631, 0.8544], ["Nb", 0.9393, 0.4298, 0.5174], ["O", 0.9144, 0.3645, 0.6568], ["N", 0.3886, 0.0603, 0.2396], ["O", 0.5653, 0.4085, 0.2892], ["Nb", 0.3925, 0.7424, 0.215], ["Nb", 0.5115, 0.235, 0.9055], ["Nb", 0.0841, 0.6214, 0.6352], ["O", 0.172, 0.5726, 0.9559], ["O", 0.2907, 0.5891, 0.2141], ["O", 0.0785, 0.4788, 0.756], ["O", 0.2551, 0.3947, 0.1268], ["O", 0.4999, 0.6134, 0.2204], ["O", 0.2099, 0.0898, 0.8485], ["O", 0.1606, 0.3197, 0.8662], ["Nb", 0.7183, 0.3749, 0.3127], ["Hf", 0.4047, 0.4457, 0.2333], ["O", 0.8645, 0.6794, 0.2184], ["O", 0.9389, 0.5875, 0.5821], ["Nb", 0.0836, 0.0142, 0.9569], ["O", 0.2141, 0.9127, 0.6287], ["O", 0.0666, 0.2531, 0.1455], ["Nb", 0.778, 0.0632, 0.2557], ["O", 0.9094, 0.0868, 0.3355], ["O", 0.3447, 0.2802, 0.2684], ["N", 0.2783, 0.7711, 0.3376], ["O", 0.4531, 0.7108, 0.0391], ["O", 0.4411, 0.9579, 0.9861], ["Nb", 0.5674, 0.5847, 0.0606], ["O", 0.6128, 0.064, 0.1963], ["O", 0.225, 0.813, 0.9145], ["N", 0.0133, 0.8742, 0.012], ["O", 0.1748, 0.13, 0.2874], ["Nb", 0.1976, 0.6057, 0.3844], ["Nb", 0.4858, 0.0747, 0.093], ["Nb", 0.2851, 0.8487, 0.4931], ["O", 0.2578, 0.5935, 0.6898], ["N", 0.4435, 0.1554, 0.7892], ["O", 0.2514, 0.9955, 0.4156], ["O", 0.6077, 0.5908, 0.9053], ["Hf", 0.1511, 0.5323, 0.124], ["Nb", 0.2603, 0.3782, 0.5199], ["O", 0.8012, 0.4453, 0.4329], ["Hf", 0.2414, 0.4755, 0.8261], ["O", 0.9123, 0.3275, 0.9239], ["Nb", 0.0096, 0.3298, 0.7903], ["Hf", 0.0666, 0.7201, 0.9355], ["O", 0.0824, 0.5609, 0.2962], ["Nb", 0.297, 0.2115, 0.7764], ["Hf", 0.2221, 0.9566, 0.2373], ["O", 0.3833, 0.7445, 0.5706], ["Hf", 0.2418, 0.2193, 0.142], ["Nb", 0.4057, 0.6706, 0.7004], ["Nb", 0.8787, 0.5678, 0.1083], ["O", 0.5085, 0.8496, 0.2378], ["O", 0.8252, 0.9308, 0.1842], ["O", 0.3226, 0.4955, 0.3997], ["O", 0.0571, 0.7083, 0.7666], ["Nb", 0.1232, 0.0394, 0.6796], ["O", 0.5206, 0.5652, 0.6666], ["N", 0.1198, 0.4792, 0.5096], ["Nb", 0.5283, 0.9856, 0.3419], ["O", 0.9067, 0.6305, 0.9689], ["N", 0.3995, 0.2001, 0.0425], ["O", 0.0586, 0.6801, 0.1113], ["O", 0.4446, 0.8958, 0.4485], ["Hf", 0.0433, 0.1449, 0.4128], ["O", 0.2796, 0.3655, 0.6744], ["O", 0.2992, 0.8374, 0.1245], ["O", 0.6163, 0.3481, 0.844], ["O", 0.7134, 0.5637, 0.1026], ["O", 0.9789, 0.2969, 0.4327], ["O", 0.9904, 0.1316, 0.9853], ["O", 0.0395, 0.0508, 0.5507], ["O", 0.7193, 0.2271, 0.335], ["O", 0.4739, 0.1122, 0.4333], ["O", 0.4434, 0.7941, 0.8019], ["O", 0.6813, 0.9901, 0.3783], ["O", 0.8247, 0.1753, 0.1375], ["O", 0.0404, 0.9691, 0.7998]]}, "run_times": ["r²SCAN and HSE06 on the channel's crystal in our DFT code (4 atoms): 11 s on 16 vCPUs (Intel Xeon).", "melt, quench and vibrations of the glass with PET-MAD, 6 runs (97 atoms): 1,223 to 1,701 s each on 4 vCPUs (AMD EPYC).", "r²SCAN relaxation of the glass in our DFT code, 6 runs (97 atoms): 277 to 909 s each on 16 vCPUs (Intel Xeon).", "levels of the glass in our DFT code, once with HSE06 and twice with dielectric-dependent PBE0, 6 runs (97 atoms): 410 to 1,026 s each on 16 vCPUs (AMD EPYC, Intel Xeon).", "melt and quench of the insulator on the channel with PET-MAD, 10 runs (283 atoms): 596 to 1,910 s each on 16 vCPUs (AMD EPYC, Intel Xeon).", "r²SCAN relaxation of the stack in our DFT code, 10 runs (373 atoms): 448 to 1,454 s each on 16 vCPUs (Intel Xeon)."]}